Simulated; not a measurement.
{"subject": "Diffusion of one Mo adatom on TiN(111), with a full layer of F in the places of the next N", "series": ["Adatoms on TiN(111), with a full layer of F in the places of the next N, in which the adatom changes"], "substrate": "The cell has Ti₄₈F₁₂N₃₆O₁₂ and one adatom, in 10.35 × 10.35 Å at 120°, and is 24.9 Å high. The slab was cut from the bulk crystal, with 7 atomic layers, of which 4 are Ti. The lowest 3 are held at the bulk's places. A held layer of O covers its back. Its lattice constants are r²SCAN+rVV10's. The full, ordered layer is an idealised ending. The clean slab was relaxed in each semilocal method, also from one random shake, which found nothing lower by over 0.02 eV.", "method": {"r²SCAN+rVV10": "Plane-wave PAW in the DFT code, with a cutoff of 570 eV (the middle of a smooth one), 3 × 3 k-points centred on Γ, Gaussian smearing of 0.15 eV extrapolated to zero, and a dipole correction. Spin is collinear, with a free moment. Each site and saddle is converged to 0.03 eV/Å on DFT's own forces, and each saddle's DFT curvature along its path is negative or nearly zero, unless a doubt says otherwise. Forces had an SCF tolerance of 1e-6 eV an atom, which is looser than the default. Each energy had the default, and the program's search for lower electronic states.", "rev-vdW-DF2": "Converged in the same way in the same cell, with a cutoff of 510 eV. Its points began at r²SCAN+rVV10's, and it had no search of its own for other sites or paths.", "RPBE": "Converged in the same way in the same cell, with a cutoff of 510 eV. Its points began at r²SCAN+rVV10's, and it had no search of its own for other sites or paths.", "search": "The learned potential PET-MAD-S v1.6.0, corrected to this case's 10 r²SCAN+rVV10 points, proposed the structures. From 6 unlike places it found 1 site and traced 2 paths between sites. Exchange with the surface's atoms isn't covered. Every energy here is DFT's, but which sites a saddle joins, and the stability of each point in other directions, rest on that corrected potential.", "left_out": "The energies have no zero-point or thermal part, and no spin–orbit coupling. The cell is neutral, and the surface has no defects but those named."}, "known_errors": ["Against 87 measured barriers on flat faces, mostly of metals, r²SCAN+rVV10's median error is 26% (0.08 eV), more often too high than too low, which misses our mark of 20%. Between cases that share an adatom or a substrate and differ by over 0.1 eV, it has the right order in 169 of 186 pairs, with a mean error of 47% of the mean difference. The measurements have errors too, and those of different laboratories sometimes differ severalfold. Only 9 of them aren't on metals (Ge(001), Si(001), TiO2(110), graphene), and there the median error is 31% (0.09 eV), or 26% in PBEsol.", "Against 26 measured adsorption energies of metal atoms, nearly all on metals, r²SCAN+rVV10's median error is 26% (0.53 eV; always guessing the measured median gives 15%), and it binds too strongly in 21. That misses our mark of 10%.", "A harder search from other starts, begun on another potential, was made for 19 random cases of this sort (4 slower ones, on the less symmetric faces above all, had not ended, and may do worse). It changed 1 of 18 barriers by over 0.03 eV (+0.12 eV), and 3 more had a value in only one of the searches. Rearranged structures are only met by chance, and it met one over 0.1 eV below the usual search's lowest in 4 of those cases. In one its lowest site was 0.1 eV (3%) lower.", "Thicker or wider slabs of this sort weren't tried with an adatom."], "meanings": "An adsorption energy is from the clean slab and the free atom, and is negative where the atom binds. A barrier for hopping is the highest saddle on the lowest route that was found from the adatom's lowest site to a copy of it, less that site's energy. A structure counts as rearranged, and not as a site, if an atom of the slab has left its place, or if the adatom lies over 2 Å below where it would touch the slab from above (by covalent radii). The capping F isn't counted in that height, so a site may lie between the caps or under them. At a site no such F has come off the slab.", "doubts": ["Some of these results are doubtful; see the notes after them."], "energies_eV": {"adsorption energy": {"r²SCAN+rVV10": -0.773, "rev-vdW-DF2": -1.547, "RPBE": -0.447}, "adsorption energy in the rearranged structure": {"r²SCAN+rVV10": -1.074}}, "not_found": ["r²SCAN+rVV10 has no barrier for hopping in the easiest direction, as the paths that were tried lead down into a rearranged structure."], "agreement_between_methods": ["The adsorption energy spans 1.100 eV among these 3 methods, or 119% of their mean size.", "They agree on the sign of each energy that more than one of them gives."], "sites_and_saddles_in_r²SCAN+rVV10": {"lowest site": {"nearest_neighbours_A": "2 F at 2.13, 1 Ti at 2.30, 2 Ti at 2.60", "height_over_the_clean_slab's_outermost_atom_A": 0.65, "most_displaced_atom_of_the_slab": "F, by 0.94 Å, with its neighbours 1 Mo at 2.13, 1 Ti at 2.15, 1 Ti at 2.18 Å", "adatom's_Bader_charge_e": 0.3, "adatom's_Hirshfeld_moment_muB": 1.27, "cell's_moment_muB": 0.15, "change_in_the_work_function_eV": -0.23, "atoms_around_the_adatom_A": "Mo 0.00 0.00 0.00; F -1.78 1.16 -0.04; F 1.90 -0.96 -0.04; Ti -0.55 -0.96 -2.02; Ti 1.91 0.46 -1.71; Ti -0.56 1.88 -1.71; F 1.31 2.27 -0.56; F -1.49 -2.58 -0.72; N 0.33 0.58 -3.07; Ti 1.96 -2.28 -1.74; Ti -2.95 0.56 -1.74; F 3.81 0.61 -0.71; F -1.38 3.60 -0.71; N 0.35 -2.48 -3.02; N -2.32 -0.93 -3.02; F 1.17 -3.92 -0.64; F -3.98 -0.94 -0.64"}, "rearranged structure": {"energy_over_the_lowest_site_eV": -0.3, "nearest_neighbours_A": "1 F at 1.97, 1 Ti at 2.31, 1 Ti at 2.40, 1 F at 2.41, 1 Ti at 2.71", "height_over_the_clean_slab's_outermost_atom_A": 0.73, "most_displaced_atom_of_the_slab": "F, by 1.77 Å, with its neighbours 1 Mo at 1.97, 1 Ti at 2.09 Å", "adatom's_Bader_charge_e": 0.16, "adatom's_Hirshfeld_moment_muB": 0.84, "cell's_moment_muB": 0.36, "change_in_the_work_function_eV": -0.25, "atoms_around_the_adatom_A": "Mo 0.00 0.00 0.00; F 0.75 -1.77 0.42; Ti 0.98 0.83 -1.92; Ti -1.47 -0.54 -1.81; F 0.03 2.33 -0.62; Ti 0.92 -1.94 -1.66; F -2.57 1.01 -0.75; F 2.85 0.98 -0.76; N -0.74 0.92 -3.09; F -2.54 -2.11 -0.76; Ti -1.61 2.45 -2.01; N 1.86 -0.62 -3.03; F 2.89 -2.10 -0.78; N -0.71 -2.07 -3.00; F 0.07 -3.75 -0.78; Ti 3.63 -0.56 -2.00"}}, "clean_surface": {"work_function_eV": {"r²SCAN+rVV10": 4.28, "rev-vdW-DF2": 4.67, "RPBE": 4.54}, "top_layer's_d_band_centre_from_the_Fermi_level_eV": {"r²SCAN+rVV10": {"Ti": 0.63}}}, "free_atom": {"moment_muB": {"r²SCAN+rVV10": 6.0, "rev-vdW-DF2": 6.0, "RPBE": 6.0}}, "notes_on_the_results": {"doubts": ["The search met a structure in which the atom has gone beneath the surface, or displaced or reacted with its atoms, and which is 0.30 eV lower in r²SCAN+rVV10. So any barriers are those of a metastable adatom, and the barrier to that structure, which wasn't calculated, may be lower.", "For the lowest site and rearranged structure, the program warned in r²SCAN+rVV10 of cancelled moments.", "The methods give the adatom unlike spins at its lowest site, with 1.3 μB in r²SCAN+rVV10, 0.0 μB in rev-vdW-DF2 and 0.9 μB in RPBE."]}, "run_times": ["r²SCAN+rVV10 relaxation of a clean slab (108 atoms): 615 s on 16 vCPUs (AMD EPYC).", "search for sites and paths on the learned potential PET-MAD-S v1.6.0 (109 atoms): 151 s on 8 vCPUs (Intel Xeon).", "r²SCAN+rVV10 single points that steer the search in the DFT code (109 atoms): 514 s on 16 vCPUs (AMD EPYC).", "search for sites and paths on the learned potential PET-MAD-S v1.6.0, corrected to the DFT points so far, 2 runs (109 atoms): 139 to 240 s each on 8 vCPUs (AMD EPYC, Intel Xeon).", "r²SCAN+rVV10 points that settle a minimum, and its search for lower states, in the DFT code, 2 runs (109 atoms): 1,090 to 1,380 s each on 16 vCPUs (AMD EPYC).", "r²SCAN+rVV10 single point of a clean slab, with the search for lower states, in the DFT code (108 atoms): 613 s on 16 vCPUs (AMD EPYC).", "r²SCAN+rVV10 states of a free atom in the DFT code (1 atoms): 34 s on 8 vCPUs (AMD EPYC).", "rev-vdW-DF2 relaxation of a clean slab, 2 runs (108 atoms): 41 to 285 s each on 16 vCPUs (AMD EPYC).", "rev-vdW-DF2 single point of a clean slab, with the search for lower states, in the DFT code (108 atoms): 246 s on 16 vCPUs (AMD EPYC).", "rev-vdW-DF2 states of a free atom in the DFT code (1 atoms): 24 s on 8 vCPUs (AMD EPYC).", "rev-vdW-DF2 points that settle a minimum, and its search for lower states, in the DFT code (109 atoms): 814 s on 16 vCPUs (AMD EPYC).", "RPBE relaxation of a clean slab, 2 runs (108 atoms): 29 to 284 s each on 16 vCPUs (AMD EPYC).", "RPBE single point of a clean slab, with the search for lower states, in the DFT code (108 atoms): 239 s on 16 vCPUs (AMD EPYC).", "RPBE states of a free atom in the DFT code (1 atoms): 12 s on 8 vCPUs (AMD EPYC).", "RPBE points that settle a minimum, and its search for lower states, in the DFT code (109 atoms): 674 s on 16 vCPUs (AMD EPYC)."]}